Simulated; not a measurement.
{"formula": "AgPO2F2", "space_group": "C2/c", "property": "band gap", "method": {"name": "HSE06, without phonons or spin–orbit coupling, but for the values that name the coupling", "program": "dft", "known_error": "In our tests on 80 compounds of Cu or Ag, HSE06 missed the measured gap by 0.35 eV on average, and was usually too narrow."}, "notes": ["Coordinates of k are in the reciprocal axes of the conventional cell."], "structure": {"cell": {"a": 11.615, "b": 24.221, "c": 5.985, "beta": 116.49}, "sites": [["Ag", "8f", 0.0715, 0.0585, 0.0291], ["Ag", "8f", 0.1634, 0.1875, 0.8926], ["P", "4e", 0, 0.1882, 0.25], ["P", "4e", 0, 0.6851, 0.25], ["P", "8f", 0.241, 0.0686, 0.687], ["O", "8f", 0.0034, 0.1574, 0.0375], ["O", "8f", 0.123, 0.2838, 0.8693], ["O", "8f", 0.1351, 0.0383, 0.4774], ["O", "8f", 0.2202, 0.0899, 0.8991], ["F", "8f", 0.0065, 0.3565, 0.559], ["F", "8f", 0.1136, 0.2297, 0.355], ["F", "8f", 0.1367, 0.4673, 0.2137], ["F", "8f", 0.2163, 0.3831, 0.4291]], "relaxed_in": "r²SCAN", "starting_structure": "a calculated one from the Materials Project"}, "values": {"band_gap_eV": 3.58, "gap_type": "indirect, but nearly direct", "valence_top_at": "zone-boundary point k = (0.5, 0.5, −0.5)", "conduction_bottom_at": "Γ", "least_direct_gap_eV": 3.6, "least_direct_gap_at": "Γ", "band_gap_with_spin_orbit_eV": 3.54}, "ground_state": {"method": "r²SCAN", "program": "dft", "energy_above_hull_meV_per_atom": 0, "band_gap_eV": 2.24, "magnetic_order": "none"}, "notes_on_the_results": {"notes": ["The gap with spin–orbit coupling is HSE06's, less the 0.04 eV that the coupling takes from the gap in r²SCAN on this structure."]}, "run_times": {"this_property": ["HSE06 single point with band energies (48 atoms, 12 k-points, bands at 4 k-points): 61 s on 32 vCPUs (AMD EPYC).", "r²SCAN+SOC single point with band energies (48 atoms, 12 k-points, with a search for the band edges over many further k-points): 57 s on 16 vCPUs (AMD EPYC).", "Together these used 48 vCPU-minutes.", "Of these, the runs added for a study of the band edges with spin–orbit coupling (methods run: r²SCAN+SOC) used 15 vCPU-minutes.", "A calculation may also rest on runs that weren't added for it."]}}